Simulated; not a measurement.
{"formula": "TaPd3", "space_group": "I4/mmm", "property": "relaxed structure and ground state", "method": {"name": "r²SCANh", "program": "dft", "in_general": "The crystal is relaxed with density functional theory in a plane-wave PAW code, using r²SCANh, a hybrid of r²SCAN with a tenth of exact exchange, with spin. DFT starts from a learned potential's guess (PET-MAD or PET-OMat) where that lies near the starting structure, and from the starting structure too where the guess goes far. A few collinear magnetic orders are tried wherever a moment survives, and the relaxation keeps the starting symmetry unless such an order lowers it. All this is at 0 K, for perfectly ordered crystals, without zero-point energy, spin–orbit coupling, a Hubbard U or long-range dispersion forces. Here r²SCAN relaxes each crystal first and searches its magnetic orders. r²SCANh then relaxes it again on a coarser k-mesh, and its energy is corrected to the usual mesh by the change that r²SCAN shows between the two. That leaves an error of about 2 meV per atom in an insulator, and up to 20 in a metal. Where both functionals give a crystal no moments and a gap of over 0.15 eV, and r²SCAN shows that the coarser mesh displaces its structure, that is corrected in the same way."}, "notes": ["r²SCANh began from r²SCAN's result, and ran on a coarser k-mesh. Its energy is corrected to the usual mesh by the change that r²SCAN shows between the two, which in a metal leaves it uncertain by 5 to 20 meV per atom."], "values": {"volume_Å3_per_atom": 15.07, "density_g_per_cm3": 13.78, "formation_energy_eV_per_atom": -0.531, "band_gap_eV": 0.0, "magnetic_order": "none"}, "structure": {"cell": {"a": 3.887, "c": 7.98}, "sites": [["Ta", "2a", 0, 0, 0], ["Pd", "2b", 0, 0, 0.5], ["Pd", "4d", 0, 0.5, 0.25]], "relaxed_in": "r²SCANh", "starting_structure": "a measured one from the Crystallography Open Database", "before_relaxation": {"space_group": "I4/mmm", "cell": {"a": 3.88, "c": 7.978}, "sites": [["Ta", "2a", 0, 0, 0], ["Pd", "2b", 0, 0, 0.5], ["Pd", "4d", 0, 0.5, 0.25]]}}, "measured": ["Measured at an unlisted temperature: a = 3.880 Å and c = 7.978 Å (Transactions of the Metallurgical Society of AIME 227, 1028, 1963; COD 1523443). The relaxed volume is 0.4% larger."], "notes_on_the_results": {"notes": ["Relaxed TaPd₃: space group I4/mmm, 4 atoms in the primitive cell, 15.07 Å³ per atom, 13.78 g/cm³", "Neighbours: Ta has 12 Pd (4 at 2.75 and 8 at 2.79 Å) [cuboctahedron]. Pd1 has 4 Ta at 2.75 Å and 8 Pd at 2.79 Å [cuboctahedron]. Pd2 has 8 Pd (4 at 2.75 and 4 at 2.79 Å) and 4 Ta at 2.79 Å [cuboctahedron]. The shortest Ta–Ta distance is 3.89 Å.", "Formation energy: −0.531 eV per atom, from bcc Ta (space group Im-3m) and fcc Pd (space group Fm-3m, ferromagnetic in the lowest state that our search found in r²SCANh, unlike the real metal).", "Magnetism: no moments. No lower state with moments came from a search in r²SCAN, or from a start with high spins in r²SCANh.", "r²SCAN had relaxed the crystal to 15.18 Å³ per atom.", "Band gap (r²SCANh): none, so it is a metal."]}, "run_times": {"this_calculation": ["r²SCAN single point, 10 runs: from 3 s (4 atoms, 600 k-points, light settings) to 34 s (4 atoms, 3,456 k-points) on 4 vCPUs, summing to 93 s.", "r²SCAN relaxation (4 atoms, 600 k-points, 3 steps): 6 s on 4 vCPUs (Intel Xeon 6975P-C).", "r²SCAN relaxation (4 atoms, 3,456 k-points, 4 steps): 12 s on 16 vCPUs (AMD EPYC).", "r²SCANh single point, 3 runs (4 atoms, 432 k-points): from 71 s to 2.3 min (spin-polarised) on 16 vCPUs, summing to 5.3 min.", "r²SCANh relaxation (4 atoms, 432 k-points, 4 steps): 82 s on 16 vCPUs (AMD EPYC).", "Together these used 1.9 vCPU-hours."]}}